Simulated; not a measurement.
{"formula": "SmCrO3", "space_group": "Pnma", "property": "electronic permittivity and Born charges", "method": {"name": "HSE06 perturbation theory, with the ions held, on the structure from r²SCAN+U (U = 1 eV on Cr), in its magnetic order", "program": "our DFT code", "known_error": "In our tests of HSE06 on 15 magnetic insulators, beside four in which it gave no value or didn't finish, the electronic permittivity was typically 6% from the measured one, and no crystal's mean error was much over 10%, except in two compounds of Eu, whose values were 20 and 51% too high, but no tested crystal had 4f in the core."}, "notes": ["The indices and the reflectance, at normal incidence, hold well below the gap and above the vibrations, and the polarisability is by Clausius and Mossotti's relation. A single permittivity is a mean over directions, and the single index and the reflectance follow from the mean electronic permittivity. The principal indices are listed lowest first, and the birefringence is their spread.", "Tensors have x along a and y in the plane of a and b, and a Born tensor is that of the atom at its site's listed position, with a row for each direction of the field. An element's sites are numbered in the structure's order.", "The structure's stability wasn't tested in HSE06.", "The remaining notes are on the crystal's structure and ground state.", "Sm is calculated as trivalent, with its 4f electrons held in the core, so their moment and levels are left out. Its PAW file is pslibrary's, regenerated with an added f projector that was set by agreement with VASP.", "Sm's empty 4f level may really lie below the conduction band, and narrow the gap.", "In our tests on oxides, the gap in r²SCAN with a U missed measured ones by 0.5 eV on average, and was about as often too wide as too narrow.", "r²SCAN+U can choose the wrong magnetic order, or give one to a crystal that really has none."], "caution": "Some of these results are doubtful; see the notes after them.", "values": {"electronic_permittivity": 4.74, "refractive_index": 2.18, "principal_refractive_indices": [2.163, 2.181, 2.186], "birefringence": 0.024, "reflectance_below_the_gap": 0.137, "electronic_polarisability_Å3_per_formula_unit": 7.5, "electronic_permittivity_tensor": [[4.78, 0, 0], [0, 4.68, 0], [0, 0, 4.76]], "born_charges_e": [{"site": "Sm", "mean": 4.01, "tensor": [[4.03, 0, 0.13], [0, 3.85, 0], [0.25, 0, 4.16]]}, {"site": "Cr", "mean": 3.4, "tensor": [[3.45, -0.1, 0], [-0.09, 3.41, -0.08], [0.18, 0.19, 3.34]]}, {"site": "O1", "mean": -2.48, "tensor": [[-1.91, 0, -0.29], [0, -3.27, 0], [-0.28, 0, -2.24]]}, {"site": "O2", "mean": -2.47, "tensor": [[-2.79, 0.13, 0.61], [0.12, -1.99, -0.06], [0.6, -0.12, -2.62]]}]}, "structure": {"cell": {"a": 5.534, "b": 7.648, "c": 5.35}, "sites": [["Sm", "4c", 0.0565, 0.25, 0.4862], ["Cr", "4a", 0, 0, 0], ["O", "4c", 0.475, 0.25, 0.5904], ["O", "8d", 0.205, 0.5475, 0.7027]], "relaxed_in": "r²SCAN+U (U = 1 eV on Cr)", "starting_structure": "a calculated one from the Materials Project"}, "ground_state": {"method": "r²SCAN+U", "program": "our DFT code", "energy_above_hull_meV_per_atom": 0, "magnetic_order_without_4f_moments": "antiferromagnetic"}, "notes_on_the_results": {"notes": ["The field's k-mesh was a little too coarse. So HSE06's response is corrected by half of the change that PBEsol+U shows from that mesh to a converged one, since HSE06's electronic permittivity changed by about that share in our tests. Uncorrected, the mean electronic permittivity is 4.71.", "The remaining notes are on the crystal's structure and ground state.", "Learned potentials relaxed some other structures of this formula and put them higher, and DFT didn't calculate them, so one may still be lower."]}, "run_times": {"this_property": ["Our DFT code, HSE06 single point (20 atoms, 18 k-points, spin-polarised): 1.8 min on 16 vCPUs (AMD EPYC).", "Our DFT code, HSE06 DFPT permittivity and Born charges with their ground state (20 atoms, 18 k-points, spin-polarised): 17 min on 16 vCPUs (AMD EPYC).", "Our DFT code, PBEsol+U single point (20 atoms, 36 k-points, spin-polarised): 21 s on 4 vCPUs (AMD EPYC).", "Our DFT code, PBEsol+U single point (20 atoms, 200 k-points, spin-polarised): 28 s on 16 vCPUs (AMD EPYC).", "Our DFT code, PBEsol+U single point with band energies, 2 runs (20 atoms, 200 k-points, spin-polarised): 31 s (bands at 51 k-points) and 41 s (bands at 101 k-points) on 16 vCPUs.", "Our DFT code, PBEsol+U DFPT permittivity and Born charges with their ground state, 2 runs (20 atoms, spin-polarised): 54 s (18 k-points) and 4.6 min (72 k-points, 288-point k-mesh for the field's response in a reduced basis) on 16 vCPUs (AMD EPYC).", "Together these used 7.0 vCPU-hours."]}}